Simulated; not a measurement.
{"formula": "Rb2B12H12", "space_group": "Fm-3", "property": "spin–orbit splittings at the band edges", "method": {"name": "r²SCAN with spin–orbit coupling", "program": "dft", "known_error": "In our tests on 11 semiconductors with no atom heavier than tellurium, r²SCAN's split-off energies were typically 5% under the measured ones (in Carrier and Wei, arXiv:cond-mat/0403409), while its gaps are usually too narrow, and its spin splittings have had only one test against measurement (Sakano et al., arXiv:1205.3005)."}, "notes": ["The bands, and so the gap, were made self-consistent with spin–orbit coupling, with no atom moved.", "The crystal has an inversion, which with time reversal keeps every level twofold, so no band's spins are split.", "Coordinates of k are in the reciprocal axes of the conventional cell.", "The remaining notes are on the crystal's structure and ground state.", "The gap in r²SCAN is typically 20 to 30% too narrow, by our tests."], "values": {"r²SCAN_gap_without_the_coupling_eV": 6.02, "r²SCAN_gap_with_the_coupling_eV": 6.02, "valence_top_at": "near k = (1, 0.33, 0)", "conduction_bottom_at": "Γ", "valence_spin_splitting_meV": 0, "valence_spin_splitting_coefficient_α_eV_Å": 0, "conduction_spin_splitting_meV": 0, "conduction_spin_splitting_coefficient_α_eV_Å": 0}, "structure": {"cell": {"a": 10.843}, "sites": [["Rb", "8c", 0.25, 0.25, 0.25], ["B", "48h", 0, 0.0816, 0.1326], ["H", "48h", 0, 0.1384, 0.2273]], "relaxed_in": "r²SCAN", "starting_structure": "a measured one from the Crystallography Open Database"}, "ground_state": {"method": "r²SCAN", "program": "dft", "energy_above_hull_meV_per_atom": 0, "magnetic_order": "none"}, "notes_on_the_results": {"notes": ["Without the coupling, neither edge is a threefold level that lies clear of the other bands, so no split-off energy is given."]}, "run_times": {"this_property": ["r²SCAN+SOC single point with band energies (26 atoms, 3×3×3 k-mesh, with a search for the band edges over many further k-points): 7 s on 16 vCPUs (AMD EPYC)."]}}